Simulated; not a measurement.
{"reaction": "[Cu(H₂O)₄]⁺ + C₃H₃N₂⁻ ⇌ [Cu(C₃H₄N₂)(OH)] + 3 H₂O", "what": "Binding of C₃H₃N₂⁻, to give Cu(I) with 1 × imidazole, at a net charge of 0", "ligand": {"name": "imidazole", "as_a_neutral_molecule": "C₃H₄N₂", "SMILES_without_its_movable_protons,_and_with_its_donors_numbered": "c1c[n-:1]c[n:2]1"}, "about": "An equilibrium in water at 25 °C and infinite dilution, of the sort that decides what wet etches, cleans and polishes dissolve and keep in solution. A complex here has one central atom, and is given in its lowest form found, with whatever number of bound waters that has. Ions and ligands are crossed to fill series, so many of these species would really precipitate, polymerise or react further, or form too slowly to be seen, and none of that is considered.", "series": ["Binding of C₃H₃N₂⁻, to give M(I) with 1 × imidazole, at a net charge of 0", "Binding of L, with a charge of −1, to give Cu(I) with 1 × L, at a net charge of 0", "Binding of C₃H₃N₂⁻, to give Cu(I) with n × imidazole, at a net charge of +1 − n"], "method": {"solvent": "There are two models of the water, both inside a continuum. The fuller one gives each solute 12 explicit outer waters, beyond any that are bound to its centre. The other has no outer waters. The continuum has no hydrogen bonds, and hydrates small or highly charged ions too weakly, so without outer waters a reaction that neutralises charge is often too favourable by many powers of ten.", "structures": "The learned potential OrbMol-v2, with a cheap continuum and corrections from DFT, searched the number of bound waters, the donors, the protons' places, the shape and the conformation. The lowest forms were then relaxed in B3LYP-D4 by PySCF, in C-PCM water with SMD's radii, with def2-SVP on H to F, def2-TZVP on heavier atoms (less the main groups' f functions), and diffuse functions on N, chalcogens and halogens. They were ranked by their free energy in ωB97M-V, the main method, less 8 kJ/mol for each bound water, which is our estimate of its gain from outer waters. The lowest was given outer waters, as were any close second and any likely form with one or two more bound waters, which may last only among outer ones. The lowest of those was then taken, by that method and the potential's vibrations, or by DFT's own where those were in doubt. It's used in every method. The model with no outer waters uses the form from which that cluster was begun, which needn't be its own lowest. Except under its clusters, a species is described below as it is with no outer waters.", "outer_waters": "The learned potential searched about 250 arrangements of the outer waters on that form, and B3LYP-D4 relaxed the whole of the likeliest cluster in which the solute keeps its protons and ligands. Its vibrations are from one-sided differences of DFT's forces, less the potential's estimate of their anharmonic error. A solute X has the chemical potential of X(H₂O)₁₂, less that of (H₂O)₁₂ at a twelfth of the liquid's concentration. One minimum so stands for the liquid's many arrangements. Bound waters may come off as it relaxes, which leaves more than 12 outer ones, and those further ones are subtracted at water's own chemical potential. The solute's conformation isn't searched again among the waters, so it may keep an inner hydrogen bond that they would really open. A free ligand, or an ion with only water's ligands, usually has the mean of two or three independent searches. Any CCSD(T) value with outer waters is ωB97M-V's, plus what CCSD(T) changes in the reaction without them, in which each proton is for this counted as H₃O⁺ less H₂O. There is none if a species has another form among the waters.", "free_energies": "All methods share the terms for nuclear motion: a rigid rotor with B3LYP-D4's unscaled harmonic vibrations, from differences of its forces, with Grimme's free-rotor entropy for modes under about 100 cm⁻¹. Small imaginary wavenumbers, which waters' nearly free turns often give, count as real. The terms include the spin's multiplicity and the symmetry number, which for a complex and its clusters is that of its donors on the nearest ideal polyhedron, halved if it's chiral and its ligand isn't. A linear complex has the whole molecule's, if that is larger. Other forms, conformers and orbital degeneracy aren't counted. Solutes are at 1 mol/L, and water is the pure liquid.", "energies": "Final energies are single points by PySCF, in the def2-TZVPD basis with density fitting, in SMD's continuum of water at 25 °C, with SMD18's radii for Br and I and at least 2 Å for each metal. Elements past Kr have def2's scalar-relativistic core potentials, and there is no other relativity, no spin–orbit coupling and no counterpoise correction. The second continuum is C-PCM, with 1.2 times the van der Waals radii (1.32 Å for H, and at least 2.4 Å for metals) and no surface tensions. The values in a vacuum are on the same structures. There most ions with two or more negative charges don't bind their last electrons, which only the basis holds in. CCSD(T) is a composite estimate of its basis limit in a vacuum, with ωB97M-V's solvation energy added: Hartree–Fock in quadruple zeta, MP2's correlation extrapolated from triple and quadruple zeta (both by PySCF), and Psi4's DLPNO-CCSD(T) less its local MP2 in triple zeta, with its normal cut-offs, but for a tight one on pairs and looser ones on triples. The bases are jun-cc-pV(n+d)Z for H, B to F and Al to Cl, cc-pwCVnZ for the d block, and aug-cc-pwCVnZ less its highest diffuse shell for the heavier p block, with core potentials from Cu on. The d block's outer cores and the heavier p block's d shells are correlated, and other cores are frozen. On 14 small reactions of ours, the local approximation was 0.014 eV (0.6% of their mean size) from canonical CCSD(T) on average, and at most 0.04 eV (3%), and bound every complex a little too weakly.", "water": "With outer waters, a water molecule's chemical potential is the step from (H₂O)₁₂ to (H₂O)₁₃, by the means of about 16 searches of each. Without them, it's that of one molecule in the continuum, at 55.34 mol/L.", "properties": "Charges, spins and Wiberg's bond orders are of ωB97M-V's orbitals in SMD, in intrinsic atomic orbitals that are built on the free atoms' Hartree–Fock orbitals. The frontier levels are that calculation's too, where the lowest empty one is often a diffuse state, and the dipole is about the centre of mass.", "tests": "Of 464 species that were searched again with twice the starts, 13 came out over 14 kJ/mol lower with outer waters, which is 2.5 powers of ten in a constant, and 13 as much higher. The largest fall was 25 kJ/mol. Of 925 searches of outer waters on ions that had several, 1 ended over 25 kJ/mol above their middle one, or the lower of two. Such a stray is left out, but wouldn't be noticed in a complex with a ligand, which nearly always has only one. In 189 reactions with no outer waters, ωB97M-V/def2-QZVPPD was 2.9 kJ/mol from the main method on average (4.2% of their free energies' mean size). In 189 reactions with no outer waters, ωB97M-V by Psi4 was 0.9 kJ/mol from the main method on average (1.3% of their free energies' mean size).", "runs": "The runs below include those on rival forms, whose warnings needn't apply to the forms that are used."}, "results": [{"model": "with 12 outer waters", "equation": "[Cu(H₂O)₄]⁺ + C₃H₃N₂⁻ ⇌ [Cu(C₃H₄N₂)(OH)] + 3 H₂O", "known_error": "Against 553 binding constants that were measured, or follow from measured constants, ωB97M-V's values with 12 outer waters were 2.5 powers of ten off on average (50% of their mean size), with a mean error of +1.8. The other methods' average misses were: PBE0-D3(BJ) 3.3, r²SCAN-D4 2.9, CCSD(T) 2.5 (on 131). Between like-charged cases that differ only in the ion or the ligand, the 2741 changes were off by 67% of their measured mean size, and 92% of the 1754 of a power of ten or more had the right sign. Within one oxidation state, the 2708 changes were off by 67% of their measured mean size, and 92% of the 1736 of a power of ten or more had the right sign. The check of ωB97M-V, whose marks were 2 powers of ten, 50% and 85%, was missed. For the 270 with a ligand that we class, like this one, as binding by one donor, the mean error was +0.3, with a standard deviation of 1.9. For the 47 with this case's charges, the mean error was +0.0, with a standard deviation of 2.1. For the 5 with this ion, the mean error was −1.1, with a standard deviation of 1.3. For the 24 with this ligand, the mean error was +1.0, with a standard deviation of 1.2.", "scatter": "Independent searches of one solute's outer waters scatter by about 6 kJ/mol, which here is a standard deviation of about 1.4 in the value.", "log₁₀ K of binding": {"ωB97M-V": 11.6, "PBE0-D3(BJ)": 13.2, "r²SCAN-D4": 14.2, "CCSD(T)": 16.6}, "agreement": "The 4 methods agree in sign, and span 5.0, or 43% of ωB97M-V's value. They share the structures and the model of the water, whose errors aren't in that spread."}, {"model": "with no outer waters", "equation": "[Cu(H₂O)₄]⁺ + C₃H₃N₂⁻ ⇌ [Cu(C₃H₄N₂)(OH)] + 3 H₂O", "known_error": "Against 553 binding constants that were measured, or follow from measured constants, ωB97M-V's values with no outer waters were 9.3 powers of ten off on average (185% of their mean size), with a mean error of +9.3. The other methods' average misses were: PBE0-D3(BJ) 10.0, r²SCAN-D4 10.1, LC-ωPBE-D3(BJ) 10.4, CCSD(T) 9.1 (on 188). Between like-charged cases that differ only in the ion or the ligand, the 2741 changes were off by 121% of their measured mean size, and 93% of the 1754 of a power of ten or more had the right sign. Within one oxidation state, the 2708 changes were off by 120% of their measured mean size, and 93% of the 1736 of a power of ten or more had the right sign. The check of ωB97M-V, whose marks were 2 powers of ten, 50% and 85%, was missed. For the 270 with a ligand that we class, like this one, as binding by one donor, the mean error was +6.9, with a standard deviation of 5.1. For the 47 with this case's charges, the mean error was +7.4, with a standard deviation of 4.2. For the 5 with this ion, the mean error was +1.9, with a standard deviation of 2.8. For the 24 with this ligand, the mean error was +1.2, with a standard deviation of 1.1.", "log₁₀ K of binding": {"ωB97M-V": 18.1, "PBE0-D3(BJ)": 20.1, "r²SCAN-D4": 21.6, "LC-ωPBE-D3(BJ)": 22.1, "CCSD(T)": 23.1}, "agreement": "The 5 methods agree in sign, and span 5.0, or 28% of ωB97M-V's value. They share the structures and the model of the water, whose errors aren't in that spread.", "in_another_continuum": {"ωB97M-V in C-PCM": 18.5}}], "free_energy's_parts_kJ_per_mol": {"ωB97M-V energy in a vacuum": -438.9, "ωB97M-V SMD solvation": 359.6, "B3LYP-D4 nuclear motion, with spin and symmetry": -24.1, "total with no outer waters": -103.4, "ωB97M-V change to the model with outer waters": 37.1, "total with 12 outer waters": -66.3}, "species": [{"species": "[Cu(H₂O)₄]⁺", "spin": "singlet", "coordination_number": 4, "shape": "tetrahedral", "bonds_to_the_centre": [{"donor": "H₂O", "B3LYP-D4_lengths_Å": [2.13, 2.135, 2.158, 2.171], "ωB97M-V_bond_orders": [0.12, 0.11, 0.1, 0.1]}], "ωB97M-V_charges_e": {"Cu": 0.76, "H₂O, on average": 0.06}, "most_positive_proton": {"on": "O", "ωB97M-V_charge_e": 0.43, "B3LYP-D4_bond_length_Å": 0.97}, "ωB97M-V_levels_eV": {"highest filled": -8.526, "lowest empty": 0.333}, "ωB97M-V_dipole_D": 4.19, "ωB97M-V_SMD_solvation_energy_kJ_per_mol": -285.2, "CCSD_T1_diagnostic": 0.0129, "B3LYP-D4_zero_point_energy_kJ_per_mol": 247.7, "B3LYP-D4_symmetric_stretch_of_the_bonds_to_the_centre_cm⁻¹": 277, "symmetry_number": 12, "searched": {"relaxations by the learned potential": 264, "constitutions ranked by DFT": 9, "forms that DFT began to relax": 6}, "other_forms": [{"form": "[Cu(H₂O)₃]⁺", "spin": "singlet", "shape": "T-shaped", "donors": {"H₂O": 3}, "free_energy_above_it_with_no_outer_waters_kJ_per_mol": {"ωB97M-V": -3.2, "PBE0-D3(BJ)": -3.8, "r²SCAN-D4": -4.4, "LC-ωPBE-D3(BJ)": -6.5}}, {"form": "[Cu(H₂O)₂]⁺", "spin": "singlet", "shape": "linear", "donors": {"H₂O": 2}, "free_energy_above_it_with_no_outer_waters_kJ_per_mol": {"ωB97M-V": -0.9, "PBE0-D3(BJ)": -2.3, "r²SCAN-D4": 0.8, "LC-ωPBE-D3(BJ)": -6.2}}], "forms_compared_with_outer_waters": {"about": "Each is from its own search, and as DFT left it. Their free energies are by ωB97M-V and the learned potential's vibrations, and are unsure by about 10 kJ/mol. ", "forms": [{"form": "[Cu(H₂O)₄]⁺", "spin": "singlet", "shape": "tetrahedral", "donors": {"H₂O": 4}, "free_energy_kJ_per_mol": 0}, {"form": "[Cu(H₂O)₃]⁺", "spin": "singlet", "shape": "trigonal planar", "donors": {"H₂O": 3}, "free_energy_kJ_per_mol": 6}]}, "its_clusters_with_outer_waters": [{"hydrogen_bonds_given_to_the_outer_waters": 8, "hydrogen_bonds_taken_from_them": 4, "ωB97M-V_charge_on_them_e": 0.31, "B3LYP-D4_bonds_to_the_centre_Å": {"H₂O": [2.062, 2.175, 2.176, 2.201]}, "ωB97M-V_chemical_potential_less_that_with_no_outer_waters_kJ_per_mol": -1.8}, {"hydrogen_bonds_given_to_the_outer_waters": 8, "hydrogen_bonds_taken_from_them": 4, "ωB97M-V_charge_on_them_e": 0.32, "B3LYP-D4_bonds_to_the_centre_Å": {"H₂O": [2.064, 2.183, 2.183, 2.208]}, "ωB97M-V_chemical_potential_less_that_with_no_outer_waters_kJ_per_mol": -3.8}]}, {"species": "C₃H₃N₂⁻", "spin": "singlet", "ωB97M-V_most_negative_donor's_charge_e": -0.58, "ωB97M-V_levels_eV": {"highest filled": -7.769, "lowest empty": 1.489}, "ωB97M-V_dipole_D": 1.73, "ωB97M-V_SMD_solvation_energy_kJ_per_mol": -265.9, "CCSD_T1_diagnostic": 0.0125, "B3LYP-D4_zero_point_energy_kJ_per_mol": 152.1, "symmetry_number": 2, "searched": {"relaxations by the learned potential": 132, "constitutions ranked by DFT": 1, "forms that DFT began to relax": 1}, "its_clusters_with_outer_waters": [{"hydrogen_bonds_given_to_the_outer_waters": 0, "hydrogen_bonds_taken_from_them": 4, "ωB97M-V_charge_on_them_e": -0.36, "ωB97M-V_chemical_potential_less_that_with_no_outer_waters_kJ_per_mol": 6.2}, {"hydrogen_bonds_given_to_the_outer_waters": 0, "hydrogen_bonds_taken_from_them": 4, "ωB97M-V_charge_on_them_e": -0.37, "ωB97M-V_chemical_potential_less_that_with_no_outer_waters_kJ_per_mol": -1.5}, {"hydrogen_bonds_given_to_the_outer_waters": 0, "hydrogen_bonds_taken_from_them": 4, "ωB97M-V_charge_on_them_e": -0.36, "ωB97M-V_chemical_potential_less_that_with_no_outer_waters_kJ_per_mol": -8.1}]}, {"species": "[Cu(C₃H₄N₂)(OH)]", "spin": "singlet", "coordination_number": 2, "shape": "linear", "opposite_each_other": ["OH and ring N of C₃H₄N₂"], "bonds_to_the_centre": [{"donor": "ring N of C₃H₄N₂", "B3LYP-D4_lengths_Å": [1.888], "ωB97M-V_bond_orders": [0.28]}, {"donor": "OH", "B3LYP-D4_lengths_Å": [1.845], "ωB97M-V_bond_orders": [0.3]}], "ωB97M-V_charges_e": {"Cu": 0.67, "C₃H₄N₂": 0.15, "OH": -0.82}, "the_ligands'_movable_protons_are_on": {"ring N": 1}, "most_positive_proton": {"on": "N", "ωB97M-V_charge_e": 0.376, "B3LYP-D4_bond_length_Å": 1.019}, "ωB97M-V_levels_eV": {"highest filled": -8.851, "lowest empty": 0.852}, "ωB97M-V_dipole_D": 13.74, "ωB97M-V_SMD_solvation_energy_kJ_per_mol": -99.1, "CCSD_T1_diagnostic": 0.0183, "B3LYP-D4_zero_point_energy_kJ_per_mol": 224.3, "symmetry_number": 1, "searched": {"relaxations by the learned potential": 528, "constitutions ranked by DFT": 18, "forms that DFT began to relax": 11}, "other_forms": [{"form": "[Cu(C₃H₃N₂)(H₂O)₂]", "spin": "singlet", "shape": "T-shaped", "donors": {"ring N of C₃H₃N₂": 1, "H₂O": 2}, "free_energy_above_it_with_no_outer_waters_kJ_per_mol": {"ωB97M-V": 32.7, "PBE0-D3(BJ)": 36.8, "r²SCAN-D4": 38.8, "LC-ωPBE-D3(BJ)": 43.5}}], "B3LYP-D4_harmonic_wavenumbers_cm⁻¹": "65 80 93 194 223 278 547 617 652 672 686 763 856 895 932 968 1078 1099 1138 1201 1280 1366 1457 1536 1578 3273 3285 3294 3596 3799", "B3LYP-D4_atoms_Å": "Cu 0.000 0.000 0.000; C 2.508 2.878 1.438; C 1.686 1.793 1.597; N 1.184 1.426 0.357; C 1.694 2.277 -0.531; N 2.496 3.163 0.091; H 3.089 3.460 2.149; H 1.425 1.255 2.505; H 1.508 2.278 -1.602; O -1.094 -1.446 -0.341; H 3.005 3.918 -0.367; H -2.016 -1.157 -0.411", "its_clusters_with_outer_waters": [{"hydrogen_bonds_given_to_the_outer_waters": 2, "hydrogen_bonds_taken_from_them": 2, "ωB97M-V_charge_on_them_e": -0.12, "B3LYP-D4_bonds_to_the_centre_Å": {"ring N of C₃H₄N₂": [1.882], "OH": [1.848]}, "ωB97M-V_chemical_potential_less_that_with_no_outer_waters_kJ_per_mol": 6.0}], "the_first_cluster's_B3LYP-D4_atoms_Å": "Cu 0.000 0.000 0.000; C 2.210 3.430 -0.162; C 1.152 2.699 0.319; N 1.187 1.438 -0.254; C 2.249 1.417 -1.063; N 2.884 2.601 -1.028; H 2.532 4.449 0.035; H 0.379 2.989 1.027; H 2.572 0.576 -1.671; O -1.087 -1.486 0.159; H 3.735 2.816 -1.585; H -2.002 -1.313 0.445; O -3.549 -5.509 -0.715; H -3.518 -5.199 0.216; H -2.605 -5.518 -0.989; O 1.430 -3.938 2.936; H 1.173 -3.326 3.640; H 0.678 -3.910 2.293; O -0.597 -3.894 1.093; H -1.473 -4.125 1.474; H -0.731 -2.950 0.761; O 0.390 -0.982 -3.688; H 0.215 -1.137 -4.628; H -0.240 -1.580 -3.203; O -3.285 -4.275 1.800; H -3.701 -4.495 2.646; H -3.608 -3.371 1.557; O -1.332 -2.510 -2.258; H -1.231 -2.097 -1.342; H -1.060 -3.442 -2.122; O -0.823 -5.124 -1.316; H -0.626 -4.754 -0.415; H -0.133 -5.779 -1.498; O 5.100 2.847 -2.734; H 4.932 2.031 -3.271; H 5.960 2.699 -2.312; O 3.005 -1.298 -3.024; H 2.048 -1.226 -3.279; H 3.276 -2.185 -3.306; O -4.054 -2.953 -1.752; H -3.138 -2.741 -2.048; H -3.979 -3.889 -1.450; O 4.552 0.617 -4.224; H 3.970 -0.068 -3.806; H 4.102 0.860 -5.048; O -3.932 -1.836 0.734; H -4.728 -1.333 0.960; H -4.072 -2.168 -0.193"}], "run_times": ["a search by a learned potential (OrbMol-v2, with a cheap continuum), with single points by B3LYP-D4 in C-PCM water in PySCF, 4 runs (3 to 16 atoms): 18 to 157 s each on 8 vCPUs (AMD EPYC).", "relaxation of the likeliest forms by B3LYP-D4 in C-PCM water, in PySCF, 4 runs (3 to 13 atoms): 17 to 305 s each on 4 vCPUs (AMD EPYC).", "a search by a learned potential (OrbMol-v2, with a cheap continuum), with single points and forces by B3LYP-D4 in C-PCM water in PySCF, 3 runs (13 to 18 atoms): 83 to 309 s each on 8 vCPUs (AMD EPYC).", "vibrations by B3LYP-D4 in C-PCM water, in PySCF, 6 runs (3 to 13 atoms): 5 to 240 s each on 4 vCPUs (AMD EPYC, Intel Xeon).", "def2-TZVPD single points in PySCF, in four functionals in SMD water, and in ωB97M-V also in C-PCM and a vacuum, 9 runs (3 to 15 atoms): 11 to 311 s each on 4 vCPUs (AMD EPYC, Intel Xeon).", "a search of outer waters by a learned potential (OrbMol-v2, with a cheap continuum), 8 runs (44 to 49 atoms): 441 to 767 s each on 32 vCPUs (AMD EPYC, Intel Xeon).", "relaxation with outer waters by B3LYP-D4 in C-PCM water, in PySCF, 8 runs (44 to 49 atoms): 346 to 588 s each on 16 vCPUs (AMD EPYC, Intel Xeon).", "def2-TZVPD single points in PySCF, in three functionals in SMD water, 8 runs (44 to 49 atoms): 520 to 1,025 s each on 16 vCPUs (AMD EPYC).", "vibrations with outer waters by B3LYP-D4 in C-PCM water, in PySCF, 9 runs (44 to 49 atoms): 1,042 to 1,407 s each on 32 vCPUs (AMD EPYC, Intel Xeon).", "relaxation of the likeliest forms by B3LYP-D4 in C-PCM water, in PySCF, 2 runs (15 to 18 atoms): 141 to 288 s each on 8 vCPUs (AMD EPYC, Intel Xeon).", "vibrations by B3LYP-D4 in C-PCM water, in PySCF (15 atoms): 183 s on 16 vCPUs (AMD EPYC).", "a search for forms with more bound waters by a learned potential (OrbMol-v2, with a cheap continuum), with single points by B3LYP-D4 in C-PCM water in PySCF (18 atoms): 66 s on 8 vCPUs (AMD EPYC)."]}